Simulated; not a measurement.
{"formula": "Ba4Ag3Ge20", "space_group": "Pm-3n", "property": "sound speeds, the Debye temperature, and rough estimates of the thermal conductivity", "method": {"name": "Christoffel's equation for sound, starting from the crystal as relaxed in PBEsol", "program": "dft", "run_in": "PBEsol", "by_quantity": ["Debye temperature, longitudinal speed of sound, transverse speed of sound: PBEsol, from the elastic constants"], "in_general": "The elastic constants, from strained cells in the ground state's own method, give the speeds and the Debye temperature. Cahill's model gives the conductivity of a glass, and Slack's formula a rough one for the crystal, with no scattering calculated and the anharmonicity guessed from Poisson's ratio. In our test on 51 measured crystals, with r²SCAN's elastic constants, Slack's was typically off by a factor of 2.6, either way. The ground state's own program gives the stresses. Our own scripts fit the elastic constants to them, and apply the published formulas."}, "caution": "Some of these results are doubtful; see the notes after them.", "structure": {"cell": {"a": 10.804}, "sites": [["Ba", "2a", 0, 0, 0], ["Ba", "6c", 0.25, 0, 0.5], ["Ag", "6d", 0.25, 0.5, 0], ["Ge", "16i", 0.183, 0.183, 0.183], ["Ge", "24k", 0, 0.1156, 0.3084]], "relaxed_in": "PBEsol", "starting_structure": "a calculated one from the Materials Project"}, "values": {"longitudinal_sound_speed_of_a_polycrystal_in_km/s": 3.9, "shear_sound_speed_of_a_polycrystal_in_km/s": 1.97, "Debye_mean_of_the_sound_speeds_in_km/s": 2.2, "highest_sound_speed_in_any_direction_in_km/s": 4.03, "lowest_sound_speed_in_any_direction_in_km/s": 1.72, "acoustic_impedance_of_a_polycrystal_in_MRayl": 23.9, "Debye_temperature_from_the_elastic_constants_in_K": 229, "least_lattice_thermal_conductivity_at_300_K_by_Cahill's_model_in_W/(m_K)": 0.51, "lattice_thermal_conductivity_at_300_K_by_Slack's_formula_in_W/(m_K)": null}, "notes_on_the_results": {"notes": ["Sound, from the elastic constants by the DFT code's PBEsol: in a polycrystal 3.90 km/s lengthwise and 1.97 in shear, from a bulk modulus of 61.4 GPa, a shear modulus of 23.8 GPa and a density of 6.12 g/cm³. Its acoustic impedance is 23.9 MRayl.", "The three waves' speeds in km/s are 3.74, 2.16 and 2.16 along a. Over all directions they range from 1.72 to 4.03.", "Debye temperature: 229 K, from a mean speed of 2.20 km/s, which is over the single crystal's directions and weights the slowest waves most.", "Cahill's model gives 0.51 W/(m K) at 300 K for the conductivity that its lattice would have as a glass, which is roughly the least that it could have.", "In PBEsol it is a metal, whose electrons carry and scatter heat, so Slack's estimate is left out.", "A strain moves atoms by up to 0.11 Å, so a constant may depend on the strain's size."]}, "run_times": {"this_calculation": ["PBEsol relaxation in a fixed cell for the elastic constants, 7 runs (54 atoms, 7×7×7 k-mesh): from 2.7 min (2 steps) to 2.1 h (8 steps) on 16 vCPUs (Intel Xeon), summing to 4.5 h.", "PBEsol single point for the elastic constants (54 atoms, 7×7×7 k-mesh): 1.8 min on 16 vCPUs (Intel Xeon).", "Together these used 72 vCPU-hours."]}}